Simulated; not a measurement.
{"material": "VNi₃ on ZnO(000-1)", "family": "contacts to zinc oxide and gallium oxide", "design": {"semiconductor": "ZnO", "face": "(000-1)", "contact": "VNi3"}, "name": "VNi₃ on ZnO(000-1)", "semiconductor": "ZnO", "semiconductor_face": "(000-1)", "contact": "VNi3", "contact_structure": "relaxed from COD 1537762", "contact_space_group": "I4/mmm", "spin": "none, so any magnetic order is left out", "terminating_element": null, "segregated_element": null, "method": "Periodic cells of alternating semiconductor and contact, each with two interfaces and its own orientation of the contact, which takes the strain. The learned potential PET-MAD chose each cell's endings and arrangement. Our DFT code then relaxed all but the semiconductor's middle in r²SCAN (PAW, 480 eV). A barrier joins r²SCAN's Fermi level to the bulk's HSE06 band edges through the electrostatic potential in that middle, with spin–orbit coupling in the valence edge. It is the named face's, and the interface energy is the mean of that face's and the opposite one's. The interface energy is against the bulk semiconductor and the strained contact, whose strain energy is the learned potential's, at the chemical potentials given, which are in the middle of any range that is left free, and against the pure element for any added atoms. That with no reservoir has each cell at the potentials that favour it least, of those that the two crystals allow. A relaxation has settled once its forces are under 0.12 eV/Å and the next step promises under 0.03 eV, or once they are under 0.35 eV/Å and two steps have gained under 0.03 eV.", "check_against_measurements": {"summary": "This method failed its comparison with measurements on such contacts. Against published electron barriers of 28 contacts on ZnO and β-Ga₂O₃, it was 0.57 eV off (root mean square), and 0.28 eV too low on average. The difference between two contacts was 0.75 eV off, which is worse than the 0.25 eV of predicting none, as it makes barriers vary with the metal far more than measured ones do. Compounds and interface energies are unchecked. That comparison came before the search was made to favour stoichiometric faces, and a rerun of most of its cases was still worse than predicting none. The calculated gaps of ZnO and β-Ga₂O₃ are only 2.50 and 4.19 eV, against a measured 3.35 (as quoted in Allen's thesis, University of Canterbury, 2008) and 4.88 (as quoted by Mock et al., Physical Review B 96, 245205, 2017), so hole barriers are probably too low. So these values are this method's, and aren't known to be a real contact's.", "properties": {}}, "notes": ["with one cell, the barrier is that of the arrangement found, and another search could give a different one", "on this polar face the barrier is rough, as the potential's slope in the semiconductor's middle is followed in a straight line to the face", "every interface is clean and at 0 K; the search lets the outer 3 to 4 Å of each crystal mix, which for a reactive metal can take up most or all of the contact, as that may be only 11 Å thick", "the search is short and can miss the lowest arrangement, and the barriers have no image lowering or band bending", "the k-mesh is shifted to leave out the zone's centre, so states at a band's very edge aren't sampled; a negative barrier means that the Fermi level lies in the band, and its size is rough", "VASP supplied the band edges' small steps from the k-mesh to the true extrema, and the spin–orbit shift", "in choosing the cells, any more or less O than a stoichiometric face has was priced at whichever end of the semiconductor's range of chemical potentials favours it least", "the search could add or remove outer atoms, so the element that meets the contact needn't be the one that usually ends this face"], "caution": "Some of these results are doubtful; see the notes after them.", "electron_barrier_eV": 0.42, "hole_barrier_eV": 2.08, "hse06_band_gap_eV": 2.5, "interface_energy_J_per_m2": 0.01, "interface_energy_with_no_reservoir_J_per_m2": 1.83, "values_are": "means over the cells", "cells_without_a_result": 0, "barrier_standard_error_eV": 0.27, "barrier_standard_error_is": "from the 0.27 eV by which such a contact's cells usually scatter", "chemical_potentials_against_the_elements_eV": {"Zn": -1.64, "O": -1.64, "V": -0.45, "Ni": -0.15}, "cells": [{"contact_face": "(101)", "contact_strains_percent": [1.5, -3.1], "area_angstrom2": 54.5, "formula": "Ni49O60V22Zn54", "electron_barrier_eV": 0.42, "hole_barrier_eV": 2.08, "interface_energy_J_per_m2": 0.01, "rough_electron_barrier_at_the_opposite_face_eV": -0.35, "k_mesh": [4, 4, 1], "largest_force_eV_per_angstrom": 0.048, "relaxation_settled": true, "thickest_mixed_layer_angstrom": 1.0, "contact_atoms": 71, "contact_atoms_over_3.6_angstrom_from_the_semiconductors": 41, "structure_from_the_learned_potential": {"lattice_angstrom": [[-3.239, 5.61, 0.0], [-6.478, -5.61, 0.0], [3.521, 0.6, 39.265]], "species": ["V", "V", "V", "V", "Ni", "Ni", "Ni", "Ni", "Ni", "Ni", "Ni", "Ni", "Ni", "Ni", "Ni", "Ni", "V", "V", "V", "V", "V", "V", "O", "O", "O", "O", "O", "O", "Zn", "Zn", "Zn", "Zn", "Zn", "Zn", "O", "O", "O", "O", "O", "O", "Zn", "Zn", "Zn", "Zn", "Zn", "Zn", "O", "O", "O", "O", "O", "O", "Zn", "Zn", "Zn", "Zn", "Zn", "Zn", "O", "O", "O", "O", "O", "O", "Zn", "Zn", "Zn", "Zn", "Zn", "Zn", "O", "O", "O", "O", "O", "O", "Zn", "Zn", "Zn", "Zn", "Zn", "Zn", "O", "O", "O", "O", "O", "O", "Zn", "Zn", "Zn", "Zn", "Zn", "Zn", "O", "O", "O", "O", "O", "O", "Zn", "Zn", "Zn", "Zn", "Zn", "Zn", "O", "O", "O", "O", "O", "O", "Zn", "Zn", "Zn", "Zn", "Zn", "Zn", "O", "O", "O", "O", "O", "O", "Zn", "Zn", "Zn", "Zn", "Zn", "O", "O", "O", "O", "O", "V", "Ni", "O", "V", "V", "V", "Zn", "Ni", "Ni", "Ni", "Ni", "Ni", "Ni", "Ni", "Ni", "Ni", "Ni", "Ni", "Ni", "V", "V", "V", "V", "Ni", "Ni", "Ni", "Ni", "Ni", "Ni", "Ni", "Ni", "Ni", "Ni", "Ni", "Ni", "V", "V", "V", "V", "Ni", "Ni", "Ni", "Ni", "Ni", "Ni", "Ni", "Ni", "Ni", "Ni", "Ni", "Ni"], "cartesian_positions_angstrom": [[-3.356, 4.369, -17.247], [-6.623, -2.655, -17.234], [-6.58, 1.515, -17.224], [-3.352, 0.128, -17.186], [-2.419, 2.228, -16.466], [-2.42, -1.975, -16.408], [-5.633, -4.77, -16.408], [-5.571, -0.587, -16.404], [-4.648, -2.717, -15.71], [-7.909, -1.253, -15.678], [-1.397, 0.172, -15.651], [-4.651, 1.551, -15.532], [-3.7, 3.674, -15.004], [-6.834, 0.762, -14.919], [-7.018, -3.322, -14.899], [-3.634, -0.563, -14.8], [-6.085, 2.872, -14.005], [-2.687, 1.63, -13.989], [-5.735, -1.406, -13.924], [-5.361, -4.155, -13.672], [-8.16, -1.466, -13.377], [-1.309, -0.454, -13.379], [-3.071, 0.14, -12.894], [-4.624, -2.732, -12.786], [-9.351, 0.013, -12.651], [-5.109, 3.446, -12.6], [-6.653, -0.641, -12.539], [-2.261, 2.701, -12.483], [-3.247, 0.019, -10.841], [-4.88, 2.87, -10.716], [-6.449, -0.052, -10.658], [-4.838, -2.783, -10.708], [-1.662, 2.781, -10.566], [-9.662, 0.016, -10.542], [-4.849, 0.976, -10.217], [-1.622, 0.89, -10.122], [-3.275, -1.801, -10.114], [-8.03, 0.962, -10.103], [-6.48, -1.937, -10.071], [-3.267, 3.761, -10.033], [-4.849, 0.951, -8.166], [-3.249, -1.843, -8.116], [-6.47, -1.886, -8.066], [-1.629, 0.924, -8.091], [-8.069, 0.951, -8.075], [-3.255, 3.742, -8.034], [-6.465, -5.588, -7.519], [-6.45, 0.001, -7.541], [-1.624, 2.796, -7.513], [-4.885, 2.802, -7.526], [-3.255, 0.02, -7.522], [-4.843, -2.798, -7.501], [-6.468, 0.002, -5.528], [-4.868, 2.802, -5.519], [-4.852, -2.802, -5.501], [-3.245, 0.006, -5.519], [-8.098, -2.806, -5.504], [0.003, 0.006, -5.508], [-8.088, 0.934, -4.924], [-3.237, -1.86, -4.919], [-6.478, -1.865, -4.924], [-4.86, 0.939, -4.919], [-3.244, 3.742, -4.928], [-1.62, 0.934, -4.922], [-8.097, 0.935, -2.929], [-3.239, -1.87, -2.929], [-6.478, -1.87, -2.929], [-4.858, 0.935, -2.929], [-3.239, 3.74, -2.929], [-1.619, 0.935, -2.929], [-6.478, 0.0, -2.296], [-4.858, 2.805, -2.296], [-4.858, -2.805, -2.296], [-3.239, 0.0, -2.296], [-8.097, -2.805, -2.296], [0.0, 0.0, -2.296], [-6.478, 0.0, -0.316], [-4.858, 2.805, -0.316], [-4.858, -2.805, -0.316], [-3.239, 0.0, -0.316], [-8.097, -2.805, -0.316], [0.0, 0.0, -0.316], [-8.097, 0.935, 0.316], [-3.239, -1.87, 0.316], [-6.478, -1.87, 0.316], [-4.858, 0.935, 0.316], [-3.239, 3.74, 0.316], [-1.619, 0.935, 0.316], [-8.097, 0.935, 2.296], [-3.239, -1.87, 2.296], [-6.478, -1.87, 2.296], [-4.858, 0.935, 2.296], [-3.239, 3.74, 2.296], [-1.619, 0.935, 2.296], [-6.478, 0.0, 2.929], [-4.858, 2.805, 2.929], [-4.858, -2.805, 2.929], [-3.239, 0.0, 2.929], [-8.097, -2.805, 2.929], [0.0, 0.0, 2.929], [-6.473, -0.01, 4.903], [-4.839, 2.808, 4.897], [-4.87, -2.803, 4.901], [-3.256, 0.014, 4.898], [-8.079, -2.816, 4.895], [-0.023, -0.026, 4.902], [-8.119, 0.925, 5.475], [-3.23, -1.866, 5.51], [-6.483, -1.877, 5.56], [-4.862, 0.951, 5.544], [-3.213, 3.719, 5.585], [-1.631, 0.929, 5.568], [-8.08, 0.866, 7.424], [-3.22, -1.863, 7.453], [-1.666, 0.931, 7.523], [-3.129, 3.675, 7.546], [-4.961, 0.956, 7.52], [-6.48, -1.805, 7.549], [-4.839, -2.835, 8.024], [-6.518, 0.02, 8.104], [-3.272, 5.571, 8.108], [-3.31, -0.003, 8.138], [-4.826, 2.862, 8.174], [-8.014, -2.864, 8.336], [-4.97, -3.162, 9.873], [-6.448, -5.421, 9.987], [-3.603, -0.111, 10.026], [-4.795, 3.061, 10.077], [-7.76, -2.979, 10.3], [-2.958, 3.818, 10.676], [-5.855, -1.399, 10.716], [-3.376, -1.998, 10.73], [-4.912, 1.244, 10.812], [-2.002, 0.678, 10.796], [-5.887, 0.024, 11.732], [-5.894, -4.124, 11.881], [-7.723, 0.185, 11.923], [-4.55, -1.978, 12.214], [-8.826, -1.254, 12.338], [-1.756, 0.796, 12.582], [-4.954, 2.303, 12.719], [-7.22, -2.708, 13.275], [-7.266, 1.463, 13.404], [-3.977, 0.103, 13.427], [-4.193, 4.387, 13.552], [-2.979, 2.257, 14.081], [-6.212, -0.637, 14.138], [-6.314, -4.825, 14.163], [-3.135, -2.005, 14.215], [-5.333, -2.748, 14.945], [-8.533, -1.301, 14.938], [-5.315, 1.503, 14.999], [-2.147, 0.12, 15.035], [-7.587, -3.404, 15.679], [-4.39, -0.621, 15.74], [-7.562, 0.783, 15.736], [-4.36, 3.597, 15.808], [-6.63, -1.325, 16.534], [-3.391, 1.503, 16.542], [-3.397, -2.721, 16.564], [-0.144, 0.085, 16.526], [-5.658, -3.424, 17.312], [-2.422, -0.621, 17.349], [-5.653, 0.789, 17.328], [-2.408, 3.59, 17.316], [-4.692, -1.325, 18.115], [-1.44, 1.482, 18.093], [-4.682, 2.877, 18.133], [-7.921, 0.074, 18.106], [-3.711, 0.766, 18.893], [-6.959, -2.043, 18.908], [-3.712, 4.975, 18.882], [-6.968, 2.17, 18.894], [-5.99, 0.061, 19.671], [-2.744, 2.853, 19.68], [-2.751, -1.353, 19.686], [-5.995, -4.153, 19.685], [-5.025, -2.051, 20.46], [-1.771, 0.742, 20.471], [-5.019, 2.141, 20.487], [-8.263, -0.654, 20.477], [-4.031, 0.048, 21.246], [-7.297, -2.768, 21.274], [-4.038, 4.241, 21.232], [-7.29, 1.454, 21.239]]}, "structure_relaxed_in_r2scan": {"lattice_angstrom": [[-3.239, 5.61, 0.0], [-6.478, -5.61, 0.0], [3.508, 0.627, 39.32]], "species": ["V", "V", "V", "V", "Ni", "Ni", "Ni", "Ni", "Ni", "Ni", "Ni", "Ni", "Ni", "Ni", "Ni", "Ni", "V", "V", "V", "V", "V", "V", "O", "O", "O", "O", "O", "O", "Zn", "Zn", "Zn", "Zn", "Zn", "Zn", "O", "O", "O", "O", "O", "O", "Zn", "Zn", "Zn", "Zn", "Zn", "Zn", "O", "O", "O", "O", "O", "O", "Zn", "Zn", "Zn", "Zn", "Zn", "Zn", "O", "O", "O", "O", "O", "O", "Zn", "Zn", "Zn", "Zn", "Zn", "Zn", "O", "O", "O", "O", "O", "O", "Zn", "Zn", "Zn", "Zn", "Zn", "Zn", "O", "O", "O", "O", "O", "O", "Zn", "Zn", "Zn", "Zn", "Zn", "Zn", "O", "O", "O", "O", "O", "O", "Zn", "Zn", "Zn", "Zn", "Zn", "Zn", "O", "O", "O", "O", "O", "O", "Zn", "Zn", "Zn", "Zn", "Zn", "Zn", "O", "O", "O", "O", "O", "O", "Zn", "Zn", "Zn", "Zn", "Zn", "O", "O", "O", "O", "O", "V", "Ni", "O", "V", "V", "V", "Zn", "Ni", "Ni", "Ni", "Ni", "Ni", "Ni", "Ni", "Ni", "Ni", "Ni", "Ni", "Ni", "V", "V", "V", "V", "Ni", "Ni", "Ni", "Ni", "Ni", "Ni", "Ni", "Ni", "Ni", "Ni", "Ni", "Ni", "V", "V", "V", "V", "Ni", "Ni", "Ni", "Ni", "Ni", "Ni", "Ni", "Ni", "Ni", "Ni", "Ni", "Ni"], "cartesian_positions_angstrom": [[-3.351, 4.379, -17.289], [-6.599, -2.658, -17.253], [-6.568, 1.518, -17.245], [-3.329, 0.139, -17.235], [-2.404, 2.239, -16.496], [-2.422, -1.973, -16.437], [-5.62, -4.765, -16.458], [-5.556, -0.57, -16.443], [-4.648, -2.71, -15.729], [-7.919, -1.258, -15.712], [-1.386, 0.168, -15.707], [-4.642, 1.556, -15.556], [-3.706, 3.661, -15.035], [-6.834, 0.756, -14.915], [-6.986, -3.311, -14.885], [-3.624, -0.558, -14.833], [-6.015, 2.848, -14.088], [-2.653, 1.689, -13.984], [-5.696, -1.374, -13.944], [-5.361, -4.178, -13.685], [-8.072, -1.405, -13.431], [-1.322, -0.446, -13.452], [-3.07, 0.16, -12.911], [-4.706, -2.778, -12.761], [-9.38, 0.006, -12.662], [-5.162, 3.464, -12.617], [-6.622, -0.713, -12.478], [-2.292, 2.754, -12.51], [-3.258, 0.006, -10.907], [-4.888, 2.876, -10.773], [-6.45, -0.065, -10.648], [-4.85, -2.788, -10.741], [-1.672, 2.772, -10.631], [-9.665, 0.002, -10.601], [-4.848, 0.98, -10.215], [-1.63, 0.878, -10.141], [-3.291, -1.8, -10.114], [-8.042, 0.95, -10.101], [-6.498, -1.965, -10.045], [-3.275, 3.756, -10.037], [-4.846, 0.953, -8.196], [-3.255, -1.843, -8.144], [-6.478, -1.899, -8.073], [-1.632, 0.92, -8.139], [-8.075, 0.948, -8.102], [-3.258, 3.74, -8.066], [-6.472, -5.59, -7.51], [-6.45, -0.003, -7.535], [-1.636, 2.785, -7.496], [-4.891, 2.801, -7.517], [-3.256, 0.02, -7.514], [-4.843, -2.805, -7.484], [-6.468, 0.002, -5.542], [-4.872, 2.802, -5.532], [-4.853, -2.804, -5.506], [-3.246, 0.007, -5.532], [-8.103, -2.81, -5.512], [-0.001, 0.006, -5.52], [-8.09, 0.929, -4.913], [-3.238, -1.859, -4.908], [-6.481, -1.867, -4.915], [-4.862, 0.938, -4.909], [-3.248, 3.741, -4.917], [-1.622, 0.931, -4.908], [-8.097, 0.935, -2.929], [-3.239, -1.87, -2.929], [-6.478, -1.87, -2.929], [-4.858, 0.935, -2.929], [-3.239, 3.74, -2.929], [-1.619, 0.935, -2.929], [-6.478, 0.0, -2.296], [-4.858, 2.805, -2.296], [-4.858, -2.805, -2.296], [-3.239, 0.0, -2.296], [-8.097, -2.805, -2.296], [0.0, 0.0, -2.296], [-6.478, 0.0, -0.316], [-4.858, 2.805, -0.316], [-4.858, -2.805, -0.316], [-3.239, 0.0, -0.316], [-8.097, -2.805, -0.316], [0.0, 0.0, -0.316], [-8.097, 0.935, 0.316], [-3.239, -1.87, 0.316], [-6.478, -1.87, 0.316], [-4.858, 0.935, 0.316], [-3.239, 3.74, 0.316], [-1.619, 0.935, 0.316], [-8.097, 0.935, 2.296], [-3.239, -1.87, 2.296], [-6.478, -1.87, 2.296], [-4.858, 0.935, 2.296], [-3.239, 3.74, 2.296], [-1.619, 0.935, 2.296], [-6.478, 0.0, 2.929], [-4.858, 2.805, 2.929], [-4.858, -2.805, 2.929], [-3.239, 0.0, 2.929], [-8.097, -2.805, 2.929], [0.0, 0.0, 2.929], [-6.475, -0.009, 4.924], [-4.838, 2.812, 4.908], [-4.863, -2.801, 4.911], [-3.259, 0.012, 4.909], [-8.078, -2.819, 4.905], [-0.024, -0.029, 4.912], [-8.123, 0.927, 5.456], [-3.226, -1.865, 5.509], [-6.481, -1.883, 5.537], [-4.86, 0.955, 5.528], [-3.21, 3.717, 5.575], [-1.632, 0.926, 5.554], [-8.103, 0.879, 7.424], [-3.215, -1.858, 7.472], [-1.665, 0.923, 7.526], [-3.115, 3.67, 7.557], [-4.956, 0.97, 7.528], [-6.475, -1.819, 7.549], [-4.831, -2.832, 8.016], [-6.522, 0.019, 8.021], [-3.273, 5.562, 8.09], [-3.314, 0.004, 8.128], [-4.818, 2.866, 8.166], [-8.005, -2.875, 8.31], [-4.994, -3.168, 9.88], [-6.452, -5.408, 9.987], [-3.619, -0.097, 10.036], [-4.772, 3.066, 10.091], [-7.713, -3.007, 10.309], [-2.916, 3.806, 10.641], [-5.814, -1.391, 10.688], [-3.35, -1.99, 10.71], [-4.949, 1.242, 10.778], [-1.965, 0.642, 10.763], [-5.891, 0.022, 11.749], [-5.89, -4.129, 11.892], [-7.743, 0.141, 11.98], [-4.543, -1.955, 12.175], [-8.796, -1.345, 12.328], [-1.833, 0.706, 12.572], [-4.936, 2.304, 12.736], [-7.246, -2.738, 13.261], [-7.275, 1.502, 13.389], [-3.989, 0.098, 13.407], [-4.123, 4.409, 13.538], [-2.975, 2.248, 14.122], [-6.235, -0.648, 14.148], [-6.32, -4.807, 14.183], [-3.111, -1.979, 14.204], [-5.34, -2.747, 14.928], [-8.53, -1.301, 14.952], [-5.332, 1.488, 14.994], [-2.145, 0.109, 15.045], [-7.592, -3.405, 15.685], [-4.395, -0.625, 15.736], [-7.572, 0.784, 15.736], [-4.371, 3.586, 15.794], [-6.629, -1.321, 16.55], [-3.4, 1.499, 16.552], [-3.398, -2.722, 16.555], [-0.153, 0.08, 16.536], [-5.661, -3.415, 17.32], [-2.425, -0.619, 17.364], [-5.657, 0.797, 17.335], [-2.412, 3.594, 17.328], [-4.697, -1.32, 18.123], [-1.445, 1.488, 18.104], [-4.687, 2.884, 18.14], [-7.926, 0.085, 18.117], [-3.711, 0.777, 18.907], [-6.959, -2.03, 18.912], [-3.714, 4.987, 18.895], [-6.966, 2.189, 18.9], [-5.988, 0.083, 19.683], [-2.74, 2.87, 19.699], [-2.752, -1.34, 19.706], [-5.993, -4.13, 19.697], [-5.029, -2.023, 20.477], [-1.771, 0.758, 20.484], [-5.01, 2.164, 20.5], [-8.264, -0.627, 20.488], [-4.031, 0.072, 21.262], [-7.303, -2.745, 21.3], [-4.042, 4.265, 21.253], [-7.286, 1.491, 21.245]]}}], "notes_on_the_results": {"notes": ["in cell 1 the two interfaces together hold much more O than the semiconductor's formula gives, as the search could add and remove atoms; a real contact with less O to draw on could have another barrier", "the search could add or remove atoms at the chemical potentials given, as if from a reservoir, and the interface energy includes what that gained; had the two crystals been their only source, with pure elements left over, the same cells would give 1.83 J/m², or less if those elements reacted in turn"]}, "run_times": ["structure search with the learned potential PET-MAD, 2 runs (185 to 228 atoms): 549 to 888 s each on 16 vCPUs (Intel Xeon).", "r²SCAN relaxation in our DFT code (185 atoms): 339 s on 16 vCPUs (AMD EPYC).", "r²SCAN single point in our DFT code (185 atoms): 1,481 s on 16 vCPUs (AMD EPYC)."]}